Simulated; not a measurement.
{"series": "the reactions of one bond (at Si116–N136, one of the stack's own Si–N bonds) in a stack of Si₄O₅N₂ on Si(001), by the reagent", "what_changes": "the reagent", "about": "These values are gathered from the members' own records, and the series may have further members that aren't given here. A pair of members is compared in the methods that have both. The methods disagree on it if two put it in opposite orders, each by more than any stated margin, and it's otherwise too close to tell if one is within that margin. Signs are counted likewise. A percentage is null where the mean size is within the margin. Agreement between methods doesn't show that they're right.", "quantities": [{"quantity": "the barrier from the start, in eV", "methods_and_checks": ["Plane-wave PAW DFT, with waves that fade out about a cutoff of 510 eV and end at 561, the one k-point (¼, ¼, ¼) and 0.01 eV of Gaussian smearing. A learned potential proposed each route, and r²SCAN and HSE06 each relaxed its ends and its elastic band, unless a member's note says otherwise. The other hybrids are single points on HSE06's path, and the other functionals on r²SCAN's. Each member has its own lowest route, so the partner atoms can differ, as well as what the series changes. A route has a start and an end. Each is this route's own local minimum, with the reactants or the products side by side, and their lowest form can lie well under it. Against 10 measured activation energies of H₂'s reaction with dangling bonds and of the H's loss, with zero-point terms, HSE06 was 0.35 eV off on average (16% of their size). That missed our marks, but beat predicting no change between like cases. The others' mean misses were: HISS 0.36 eV (17%), r²SCAN 0.39 eV (18%). At the Si and Ge of a channel, its barriers counted from H₂ in the gas were on average 0.33 eV too low (21%), and its energies to free an H atom 0.48 eV too high (18%). Some of the measured barriers count from H₂ dissolved in the oxide, which could move that first error by 0.1 eV (6%) either way. Those are all in Si, SiGe, SiC or SiO₂, and no other material's, passivant's or step's energy was checked."], "members": [{"member": "H₂", "note": "The step is Si–N + H₂ → Si–H + H–N.", "HSE06": 1.44, "HISS": 1.64, "r²SCAN": 1.45, "r²SCAN+rVV10": 1.44, "RPBE": 1.31}, {"member": "H₂O", "note": "The step is Si–N + H₂O → Si–OH + H–N. In HSE06 the step between the relaxed ends differs from its name, as Si115–O237 also forms. In r²SCAN the program warned that an end may lie above its minimum, which would make the barrier from it too low. The two paths differ in whether Si115–O237 changes, so some of the functionals' spread may come from that.", "HSE06": 3.86, "HISS": 3.98, "r²SCAN": 3.72, "r²SCAN+rVV10": 3.66, "RPBE": 4.09}], "agreement": {"margin": 0.05, "all methods": {"on_each_member's_sign": {"agree": 2, "disagree": 0}, "on_each_pair's_order": {"agree": 1, "disagree": 0}}, "HISS against HSE06": {"on_each_member's_sign": {"agree": 2, "disagree": 0}, "on_each_pair's_order": {"agree": 1, "disagree": 0}, "mean_difference": 0.16, "mean_absolute_difference_as_percent_of_the_mean_size": 6.0, "mean_absolute_difference_in_changes_between_members_as_percent_of_their_mean_size": 3.3}, "r²SCAN against HSE06": {"on_each_member's_sign": {"agree": 2, "disagree": 0}, "on_each_pair's_order": {"agree": 1, "disagree": 0}, "mean_difference": -0.065, "mean_absolute_difference_as_percent_of_the_mean_size": 2.8, "mean_absolute_difference_in_changes_between_members_as_percent_of_their_mean_size": 6.2}, "r²SCAN+rVV10 against HSE06": {"on_each_member's_sign": {"agree": 2, "disagree": 0}, "on_each_pair's_order": {"agree": 1, "disagree": 0}, "mean_difference": -0.1, "mean_absolute_difference_as_percent_of_the_mean_size": 3.8, "mean_absolute_difference_in_changes_between_members_as_percent_of_their_mean_size": 8.3}, "RPBE against HSE06": {"on_each_member's_sign": {"agree": 2, "disagree": 0}, "on_each_pair's_order": {"agree": 1, "disagree": 0}, "mean_difference": 0.05, "mean_absolute_difference_as_percent_of_the_mean_size": 6.8, "mean_absolute_difference_in_changes_between_members_as_percent_of_their_mean_size": 14.9}}}, {"quantity": "the reverse barrier, in eV", "methods_and_checks": ["Plane-wave PAW DFT, with waves that fade out about a cutoff of 510 eV and end at 561, the one k-point (¼, ¼, ¼) and 0.01 eV of Gaussian smearing. A learned potential proposed each route, and r²SCAN and HSE06 each relaxed its ends and its elastic band, unless a member's note says otherwise. The other hybrids are single points on HSE06's path, and the other functionals on r²SCAN's. Each member has its own lowest route, so the partner atoms can differ, as well as what the series changes. A route has a start and an end. Each is this route's own local minimum, with the reactants or the products side by side, and their lowest form can lie well under it. Against 10 measured activation energies of H₂'s reaction with dangling bonds and of the H's loss, with zero-point terms, HSE06 was 0.35 eV off on average (16% of their size). That missed our marks, but beat predicting no change between like cases. The others' mean misses were: HISS 0.36 eV (17%), r²SCAN 0.39 eV (18%). At the Si and Ge of a channel, its barriers counted from H₂ in the gas were on average 0.33 eV too low (21%), and its energies to free an H atom 0.48 eV too high (18%). Some of the measured barriers count from H₂ dissolved in the oxide, which could move that first error by 0.1 eV (6%) either way. Those are all in Si, SiGe, SiC or SiO₂, and no other material's, passivant's or step's energy was checked."], "members": [{"member": "H₂", "note": "The step is Si–N + H₂ → Si–H + H–N.", "HSE06": 2.22, "HISS": 2.52, "r²SCAN": 2.17, "r²SCAN+rVV10": 2.16, "RPBE": 1.89}, {"member": "H₂O", "note": "The step is Si–N + H₂O → Si–OH + H–N. In HSE06 the step between the relaxed ends differs from its name, as Si115–O237 also forms. In r²SCAN the program warned that an end may lie above its minimum, which would make the barrier from it too low. The two paths differ in whether Si115–O237 changes, so some of the functionals' spread may come from that.", "HSE06": 2.37, "HISS": 2.54, "r²SCAN": 2.22, "r²SCAN+rVV10": 2.19, "RPBE": 2.14}], "agreement": {"margin": 0.05, "all methods": {"on_each_member's_sign": {"agree": 2, "disagree": 0}, "on_each_pair's_order": {"agree": 0, "disagree": 0, "too_close_to_tell": 1}}, "HISS against HSE06": {"on_each_member's_sign": {"agree": 2, "disagree": 0}, "on_each_pair's_order": {"agree": 0, "disagree": 0, "too_close_to_tell": 1}, "mean_difference": 0.235, "mean_absolute_difference_as_percent_of_the_mean_size": 10.2, "mean_absolute_difference_in_changes_between_members_as_percent_of_their_mean_size": 86.7}, "r²SCAN against HSE06": {"on_each_member's_sign": {"agree": 2, "disagree": 0}, "on_each_pair's_order": {"agree": 0, "disagree": 0, "too_close_to_tell": 1}, "mean_difference": -0.1, "mean_absolute_difference_as_percent_of_the_mean_size": 4.4, "mean_absolute_difference_in_changes_between_members_as_percent_of_their_mean_size": 66.7}, "r²SCAN+rVV10 against HSE06": {"on_each_member's_sign": {"agree": 2, "disagree": 0}, "on_each_pair's_order": {"agree": 0, "disagree": 0, "too_close_to_tell": 1}, "mean_difference": -0.12, "mean_absolute_difference_as_percent_of_the_mean_size": 5.2, "mean_absolute_difference_in_changes_between_members_as_percent_of_their_mean_size": 80.0}, "RPBE against HSE06": {"on_each_member's_sign": {"agree": 2, "disagree": 0}, "on_each_pair's_order": {"agree": 1, "disagree": 0}, "mean_difference": -0.28, "mean_absolute_difference_as_percent_of_the_mean_size": 12.2, "mean_absolute_difference_in_changes_between_members_as_percent_of_their_mean_size": 66.7}}}, {"quantity": "the reaction energy, in eV", "methods_and_checks": ["Plane-wave PAW DFT, with waves that fade out about a cutoff of 510 eV and end at 561, the one k-point (¼, ¼, ¼) and 0.01 eV of Gaussian smearing. A learned potential proposed each route, and r²SCAN and HSE06 each relaxed its ends and its elastic band, unless a member's note says otherwise. The other hybrids are single points on HSE06's path, and the other functionals on r²SCAN's. Each member has its own lowest route, so the partner atoms can differ, as well as what the series changes. A route has a start and an end. Each is this route's own local minimum, with the reactants or the products side by side, and their lowest form can lie well under it. Against 10 measured activation energies of H₂'s reaction with dangling bonds and of the H's loss, with zero-point terms, HSE06 was 0.35 eV off on average (16% of their size). That missed our marks, but beat predicting no change between like cases. The others' mean misses were: HISS 0.36 eV (17%), r²SCAN 0.39 eV (18%). At the Si and Ge of a channel, its barriers counted from H₂ in the gas were on average 0.33 eV too low (21%), and its energies to free an H atom 0.48 eV too high (18%). Some of the measured barriers count from H₂ dissolved in the oxide, which could move that first error by 0.1 eV (6%) either way. Those are all in Si, SiGe, SiC or SiO₂, and no other material's, passivant's or step's energy was checked."], "members": [{"member": "H₂", "note": "The step is Si–N + H₂ → Si–H + H–N.", "HSE06": -0.78, "HISS": -0.87, "r²SCAN": -0.72, "r²SCAN+rVV10": -0.71, "RPBE": -0.58}, {"member": "H₂O", "note": "The step is Si–N + H₂O → Si–OH + H–N. In HSE06 the step between the relaxed ends differs from its name, as Si115–O237 also forms. In r²SCAN the program warned that an end may lie above its minimum, which would make the barrier from it too low. The two paths differ in whether Si115–O237 changes, so some of the functionals' spread may come from that.", "HSE06": 1.49, "HISS": 1.43, "r²SCAN": 1.5, "r²SCAN+rVV10": 1.47, "RPBE": 1.95}], "agreement": {"margin": 0.05, "all methods": {"on_each_member's_sign": {"agree": 2, "disagree": 0}, "on_each_pair's_order": {"agree": 1, "disagree": 0}}, "HISS against HSE06": {"on_each_member's_sign": {"agree": 2, "disagree": 0}, "on_each_pair's_order": {"agree": 1, "disagree": 0}, "mean_difference": -0.075, "mean_absolute_difference_as_percent_of_the_mean_size": 6.6, "mean_absolute_difference_in_changes_between_members_as_percent_of_their_mean_size": 1.3}, "r²SCAN against HSE06": {"on_each_member's_sign": {"agree": 2, "disagree": 0}, "on_each_pair's_order": {"agree": 1, "disagree": 0}, "mean_difference": 0.035, "mean_absolute_difference_as_percent_of_the_mean_size": 3.1, "mean_absolute_difference_in_changes_between_members_as_percent_of_their_mean_size": 2.2}, "r²SCAN+rVV10 against HSE06": {"on_each_member's_sign": {"agree": 2, "disagree": 0}, "on_each_pair's_order": {"agree": 1, "disagree": 0}, "mean_difference": 0.025, "mean_absolute_difference_as_percent_of_the_mean_size": 4.0, "mean_absolute_difference_in_changes_between_members_as_percent_of_their_mean_size": 4.0}, "RPBE against HSE06": {"on_each_member's_sign": {"agree": 2, "disagree": 0}, "on_each_pair's_order": {"agree": 1, "disagree": 0}, "mean_difference": 0.33, "mean_absolute_difference_as_percent_of_the_mean_size": 29.1, "mean_absolute_difference_in_changes_between_members_as_percent_of_their_mean_size": 11.5}}}, {"quantity": "the top's height over the separated reactants, with the site neutral, any molecule in the gas and any carrier at the band edge of Si, in eV", "methods_and_checks": ["Plane-wave PAW DFT, with waves that fade out about a cutoff of 510 eV and end at 561, the one k-point (¼, ¼, ¼) and 0.01 eV of Gaussian smearing. A learned potential proposed each route, and r²SCAN and HSE06 each relaxed its ends and its elastic band, unless a member's note says otherwise. The other hybrids are single points on HSE06's path, and the other functionals on r²SCAN's. Each member has its own lowest route, so the partner atoms can differ, as well as what the series changes. A route has a start and an end. Each is this route's own local minimum, with the reactants or the products side by side, and their lowest form can lie well under it. Against 10 measured activation energies of H₂'s reaction with dangling bonds and of the H's loss, with zero-point terms, HSE06 was 0.35 eV off on average (16% of their size). That missed our marks, but beat predicting no change between like cases. The others' mean misses were: HISS 0.36 eV (17%), r²SCAN 0.39 eV (18%). At the Si and Ge of a channel, its barriers counted from H₂ in the gas were on average 0.33 eV too low (21%), and its energies to free an H atom 0.48 eV too high (18%). Some of the measured barriers count from H₂ dissolved in the oxide, which could move that first error by 0.1 eV (6%) either way. Those are all in Si, SiGe, SiC or SiO₂, and no other material's, passivant's or step's energy was checked."], "members": [{"member": "H₂", "note": "The step is Si–N + H₂ → Si–H + H–N.", "HSE06": 3.05, "HISS": 3.26, "r²SCAN": 3.05, "r²SCAN+rVV10": 2.95, "RPBE": 3.2}, {"member": "H₂O", "note": "The step is Si–N + H₂O → Si–OH + H–N. In HSE06 the step between the relaxed ends differs from its name, as Si115–O237 also forms. In r²SCAN the program warned that an end may lie above its minimum, which would make the barrier from it too low. The two paths differ in whether Si115–O237 changes, so some of the functionals' spread may come from that.", "HSE06": 3.64, "HISS": 3.73, "r²SCAN": 3.34, "r²SCAN+rVV10": 3.09, "RPBE": 4.09}], "agreement": {"margin": 0.05, "all methods": {"on_each_member's_sign": {"agree": 2, "disagree": 0}, "on_each_pair's_order": {"agree": 1, "disagree": 0}}, "HISS against HSE06": {"on_each_member's_sign": {"agree": 2, "disagree": 0}, "on_each_pair's_order": {"agree": 1, "disagree": 0}, "mean_difference": 0.15, "mean_absolute_difference_as_percent_of_the_mean_size": 4.5, "mean_absolute_difference_in_changes_between_members_as_percent_of_their_mean_size": 20.3}, "r²SCAN against HSE06": {"on_each_member's_sign": {"agree": 2, "disagree": 0}, "on_each_pair's_order": {"agree": 1, "disagree": 0}, "mean_difference": -0.15, "mean_absolute_difference_as_percent_of_the_mean_size": 4.5, "mean_absolute_difference_in_changes_between_members_as_percent_of_their_mean_size": 50.8}, "r²SCAN+rVV10 against HSE06": {"on_each_member's_sign": {"agree": 2, "disagree": 0}, "on_each_pair's_order": {"agree": 1, "disagree": 0}, "mean_difference": -0.325, "mean_absolute_difference_as_percent_of_the_mean_size": 9.7, "mean_absolute_difference_in_changes_between_members_as_percent_of_their_mean_size": 76.3}, "RPBE against HSE06": {"on_each_member's_sign": {"agree": 2, "disagree": 0}, "on_each_pair's_order": {"agree": 1, "disagree": 0}, "mean_difference": 0.3, "mean_absolute_difference_as_percent_of_the_mean_size": 9.0, "mean_absolute_difference_in_changes_between_members_as_percent_of_their_mean_size": 50.8}}}]}